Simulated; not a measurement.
{"formula": "Ba2CoSi2O7", "space_group": "P-42_1m", "property": "relaxed structure and formation energy", "method": {"name": "r²SCAN+U (U = 2.3 eV on Co)", "program": "dft", "known_error": "On oxides and halides with a U in our tests, it missed measured formation enthalpies by 0.03 eV per atom and volumes by 1% on average. Its competing phases and elements may have used any of our builds. Put on one zero, their energies agreed within 0.13 meV per atom in nine of ten, but about one magnetic run in fifty ended in another state."}, "notes": ["A learned potential took the relaxation's first steps, and DFT finished it. No distortion of lower symmetry was looked for, except any that an order of spins or orbitals brings, so the crystal may be unstable against one.", "The hull is built from a list of measured and predicted phases of these elements, in the same method. Most of those were relaxed by a learned potential and then loosely by DFT, which in a few left the potential's cell as it was.", "The energies of the metals with a U, and of O₂, F₂ and Cl₂, each have a shift that is fitted to measured formation enthalpies.", "A label such as O1 counts that element's sites, in the structure's order.", "The formation energy is relative to bcc Ba, Co's fitted energy, diamond Si and O₂'s fitted energy.", "In our tests on oxides, the gap in r²SCAN with a U missed measured ones by 0.5 eV on average, and was about as often too wide as too narrow.", "r²SCAN+U can choose the wrong magnetic order, or give one to a crystal that really has none."], "caution": "Some of these results are doubtful; see the notes after them.", "values": {"formation_energy_eV_per_atom": -3.001, "energy_above_hull_meV_per_atom": 0, "band_gap_eV": 3.85, "gap_is_direct": false, "least_direct_gap_eV": 3.94, "density_g_per_cm3": 4.53, "volume_Å3_per_atom": 15.31, "magnetic_order": "antiferromagnetic", "kind_of_order_is_decided_in_this_method": true, "net_moment_μB_per_formula_unit": 0.0, "dimensions_of_bonding": 3, "is_polar": false, "nearest_neighbours_Å": {"Si–O": 1.6, "Co–O": 1.99, "Ba–O": 2.66}, "neighbours": {"Ba": "8 O at 2.66 to 2.92 Å", "Co": "4 O at 1.99 Å [CoO₄ tetrahedron, angles 104 to 122°]", "Si": "4 O (1 at 1.60, 2 at 1.64 and 1 at 1.67 Å) [SiO₄ tetrahedron, angles 103 to 116°]", "O1": "2 Si at 1.67 Å (144° apart) and 2 Ba at 2.79 Å", "O2": "1 Si at 1.60 Å and 3 Ba (1 at 2.66 and 2 at 2.83 Å)", "O3": "1 Si at 1.64 Å, 1 Co at 1.99 Å (Si–O–Co 124°) and 2 Ba at 2.72 and 2.92 Å"}, "shortest_distances_of_other_pairs_Å": {"Si–Si": 3.18, "Co–Si": 3.21, "Ba–Si": 3.35, "Ba–Ba": 3.85}, "lowest_mixture_of_other_formulas": [{"formula": "BaCoSiO4", "space_group": "P6_3", "share_of_atoms": 0.583, "formation_energy_eV_per_atom": -2.733, "structure_is_from": "the Materials Project"}, {"formula": "BaSiO3", "space_group": "C2/c", "share_of_atoms": 0.417, "formation_energy_eV_per_atom": -3.331, "structure_is_from": "the Materials Project"}], "energy_above_that_mixture_meV_per_atom": -18}, "measured": ["Measured at an unlisted temperature: a = 8.171 Å and c = 5.337 Å (Acta Crystallographica E, 2003; COD 2201770). The relaxed volume is 3.2% larger. In the measured cell, the relaxed fractional coordinates put every atom within 0.03 Å of its measured place.", "Measured: volume 14.85 Å³/atom (293 K, diffraction)."], "structure": {"cell": {"a": 8.239, "c": 5.415}, "sites": [["Ba", "4e", 0.1653, 0.6653, 0.4907], ["Co", "2a", 0, 0, 0], ["Si", "4e", 0.3636, 0.8636, 0.0419], ["O", "2c", 0, 0.5, 0.8632], ["O", "4e", 0.3602, 0.8602, 0.7459], ["O", "8f", 0.078, 0.1962, 0.8222]], "relaxed_in": "r²SCAN+U (U = 2.3 eV on Co)", "before_relaxation": {"source": "a measured one from the Crystallography Open Database", "space_group": "P-42_1m", "cell": {"a": 8.171, "c": 5.337}, "sites": [["Ba", "4e", 0.1657, 0.6657, 0.4912], ["Co", "2a", 0, 0, 0], ["Si", "4e", 0.3635, 0.8635, 0.0426], ["O", "2c", 0, 0.5, 0.8579], ["O", "4e", 0.3607, 0.8607, 0.7445], ["O", "8f", 0.078, 0.1944, 0.8194]]}}, "notes_on_the_results": {"notes": ["Through its 8 O, Ba shares a face with 1 Ba, edges with 4 Ba and 3 Si, and corners with 4 Co and 3 Si. Through its 4 O, Co shares corners with 8 Ba and 4 Si. Through its 4 O, Si shares edges with 3 Ba, and corners with 3 Ba, 2 Co and 1 Si (Si–O–Si 144°).", "Another structure of this formula, a measured one (COD 9014052) in space group C2/c, lies 2 meV per atom below the crystal, which counts as a tie, and its volume is about 2% smaller.", "The relaxed crystal is itself among the listed phases, one from the Materials Project, and the Materials Project or the COD lists a sample in its space group.", "Occupations of the d shells' natural orbitals, out of 1 for each spin, with U = 2.3 eV on Co: Co, majority 1.00 × 2, 0.99 × 3 and minority 1.00, 0.99, 0.11, 0.07 × 2.", "The electrons with a U may settle in several states, and this is the lowest that a search found in this cell.", "The band gap is indirect, from M to Γ. The least direct gap lies at Γ."]}, "run_times": {"relaxation_and_ground_state": ["r²SCAN+U single point, 8 runs (24 atoms, spin-polarised): from 17 s (16 k-points, light settings) to 31 s (24 k-points) on 4 vCPUs (AMD EPYC), summing to 3.1 min.", "r²SCAN+U single point, 6 runs (spin-polarised): from 15 s (48 atoms, 16 k-points, light settings) to 30 s (24 atoms, 175 k-points) on 16 vCPUs (AMD EPYC), summing to 2.0 min.", "r²SCAN+U search for the lowest filling of the orbitals, 2 runs (24 atoms, 8 k-points, spin-polarised, light settings): 22 to 47 s each on 4 vCPUs (AMD EPYC).", "r²SCAN+U relaxation (24 atoms, 24 k-points, spin-polarised, 5 steps): 26 s on 16 vCPUs (AMD EPYC).", "r²SCAN+U single point (24 atoms, 24 k-points, light settings): 17 s on 4 vCPUs (AMD EPYC).", "r²SCAN+U single point with band energies, 2 runs (24 atoms, 175 k-points, spin-polarised): 26 s (bands at 15 k-points) and 33 s (bands at 43 k-points) on 16 vCPUs (AMD EPYC).", "Together these used 73 vCPU-minutes."]}}